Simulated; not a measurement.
{"formula": "Sc6Ru5Pt", "space_group": "Cmmm", "property": "optical response and colour of a metal", "method": {"name": "r²SCAN", "program": "dft", "known_error": "In our tests on 21 metals, its reflectance near 633 nm missed the measured one by 4 percentage points in the median, but by 19 to 28 in copper, TiN and AuAl₂, and in an earlier test by 38 in VN."}, "notes": ["The spectrum is that of independent particles, without local fields or spin–orbit coupling. The free electrons' damping isn't calculated, but taken as 0.1 eV. The transitions between bands are smeared by 0.1 eV, and their lifetimes, which would smooth peaks and dips, are left out.", "A reflectance is a flat surface's at normal incidence, and the colour is that of its mirror reflection in daylight. They and ε are means over polarisations. The film is free-standing and has that mean ε, and the sunlight is AM1.5G. The sphere is far smaller than the wavelength, and a value for a range is a mean over photon energy. The dip is the lowest clear local minimum from 390 to 750 nm, and its place is only rough.", "The lowest plasmon is taken as the first energy at which ε₁ rises through zero with an ε₂ under 2, or under 5 if that zero is sharp. The strongest peak of energy loss can lie far higher. Over 8 eV ε₁ often grazes zero, so the plasmon can be many eV wide, and another zero could have counted. Its energy hasn't been tested against measurement."], "structure": {"cell": {"a": 4.535, "b": 13.578, "c": 6.4}, "sites": [["Sc", "4k", 0, 0, 0.2445], ["Sc", "8n", 0, 0.3308, 0.2478], ["Ru", "2b", 0.5, 0, 0], ["Ru", "4i", 0, 0.166, 0], ["Ru", "4j", 0, 0.166, 0.5], ["Pt", "2c", 0.5, 0, 0.5]], "relaxed_in": "r²SCAN", "starting_structure": "a calculated one from the Alexandria database"}, "values": {"unscreened_plasma_energy_of_free_electrons_eV": 6.27, "least_unscreened_plasma_energy_over_polarisations_eV": 6.07, "polarisation_of_plasmon_and_onset": "none, as they are those of the mean ε", "lowest_plasmon_eV": 11.45, "interband_onset_eV": null, "reflectance_percent": {"450 nm": 38, "550 nm": 42, "633 nm": 41, "650 nm": 41}, "permittivity_at_633_nm": {"ε1": 1.9, "ε2": 11}, "dip_in_reflectance": {"wavelength_nm": 450, "reflectance_percent": 38}, "interband_ε2": {"0.5 eV": 46, "0.75 eV": 18, "1 eV": 11, "1.25 eV": 8.5, "1.5 eV": 9.5, "2 eV": 11, "3 eV": 12, "5 eV": 12}, "colour_CIELAB": {"L*": 70, "a*": -2, "b*": 3, "C*": 3}, "sunlight_absorbed_by_an_opaque_piece_percent": 41, "daylight_through_a_10_nm_film_percent": 35, "width_of_hyperbolic_range_eV": 0.0, "absorption_of_a_small_sphere_in_water_um2_per_um3": {"400 to 700 nm": 16, "700 to 1350 nm": 8.7}, "mean_interband_ε2_from_800_to_2500_nm": 15}, "ground_state": {"method": "r²SCAN", "program": "dft", "energy_above_hull_meV_per_atom": 0, "magnetic_order": "none"}, "notes_on_the_results": {"notes": ["The free electrons' plasma energy is 6.27 eV (6.3 along a, 6.1 along b and 6.4 along c). The mean ε₁ first rises through zero at 1.84 eV, but with an ε₂ of 10 that is too damped to count as a plasmon. The lowest zero that is sharp, or has little loss, is the plasmon at 11.45 eV.", "Up to 8 eV, the mean ε₂ of the transitions between bands has a local peak of 20 at 4.0 eV. It is already over 1 at 0.3 eV, the lowest energy that is looked at, so no onset is given. A clear window, in which it stays under 1 just above the plasmon, is looked for only where the plasmon lies under 5 eV.", "At 633 nm, depending on the polarisation, it reflects 41% along a, 42% along b and 39% along c, a contrast of 2 points by the unrounded values.", "Between 0.5 and 5 eV, a small sphere of it in water absorbs with its most prominent peak at 1.66 eV, where its cross-section for each volume is 18 μm² per μm³ and ε is −2.9 + 8.2i for the polarisation that absorbs most. By 5 eV that cross-section has risen further, to 42. The sphere's plasmon needs ε₁ near −3.5 and a small ε₂."]}, "run_times": {"this_property": ["r²SCAN single point with independent-particle optics (12 atoms, 320 k-points, 80-point k-mesh for the optics, 203 bands, k·p interpolation between the k-points): 2.5 min on 4 vCPUs (AMD EPYC)."]}}